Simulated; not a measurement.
{"material": "amorphous Sn₀.₇La₀.₃O₁.₈₅ on InAs", "family": "amorphous insulators on silicon, germanium and other cubic channels", "design": {"channel": "InAs", "host": "Sn", "guest": "La", "share": 0.3, "nitrogen": 0}, "what": "one periodic stack of amorphous Sn₀.₇La₀.₃O₁.₈₅ and InAs(001), with two interfaces", "formula": "In48La16Sn38As40O112", "method": "A stack is periodic, with two abrupt interfaces on InAs(001), and has no native oxide, interlayer, hydrogen or fixed charge. Both of the channel's faces end in In. The insulator has just enough extra anions to take the electrons of the faces' cut bonds. The insulator was melted and quenched between the faces by the learned potential PET-MAD, with every mass set to 25 u, under restraints that keep the channel whole, its back bonds free of anions, the anions apart and the film unpolarised. Then r²SCAN relaxed it for up to about eight steps at one k-point, with the channel's inner planes held, and lined up the two sides by the potentials at their atoms. The insulator's edges are medians over 6 cells of the glass alone, which PET-MAD quenched and r²SCAN relaxed. They are from PBE0 with 1/ε∞ of exact exchange, in one snapshot of PET-MAD's zero-point and 300 K vibrations. The channel's edges are HSE06's at r²SCAN's lattice, with the valence edge raised as spin–orbit coupling raises r²SCAN's. The code is our DFT code, but for the channel's lattice and spin–orbit shift and the glass's ε∞, which are VASP's.", "check_against_measurements": {"summary": "This method failed its check, against internal photoemission from one group on 12 channels and photoemission from seven groups on silicon. Between channels, a change in the insulator's conduction edge over the channel's valence edge was 0.68 eV off (root mean square), where 0.5 was allowed and predicting no change gives 0.70. A change of insulator was 0.69 eV off for electrons, against 0.64, and 0.87 for holes, against 0.92. Without silica, both were about twice as far off as predicting no change. Against internal photoemission, the conduction edges of insulators other than silica lay 0.5 eV too low on silicon, on average, and 0.5 eV too high on germanium. Barriers for holes were 0.7 eV too high on average, and Al₂O₃'s and HfO₂'s on silicon 0.9 to 2.3 eV too high. Nine of the alloy channels weren't compared, SiGe among them. The channel's gap, which the barrier for electrons subtracts, is unchecked, as are the density, the permittivity and the bonds.", "properties": {}}, "caveats": ["The potential feels no long-range field, and it sets where the ions near the interface end up, and so the interface's dipole. Melting eight pairs again in r²SCAN moved their mean barriers by up to 0.7 eV, and the standard errors leave that out.", "A stack has a gap if r²SCAN gives it over 0.3 eV at its one k-point. The others are averaged in, and the mean is unsound if they are the majority.", "By our own rule, a cell is partly crystallised if its cations' strongest Bragg peak is over half a perfect crystal's. Glassy ones have 0.15 to 0.4 of it, and some lie between.", "The hybrid's gaps of these glasses can miss those of real films by about 2 eV either way. Silica's is 9.9 eV against a measured 8.9 (Afanas'ev and Stesmans, 2000)."], "this_stack": {"electron_barrier_ev": 0.75, "hole_barrier_ev": 2.859, "r2scan_gap_at_one_k_point_ev": 0.837}, "mean_of_all_stacks": {"electron_barrier_ev": 0.763, "hole_barrier_ev": 2.848, "percent_with_a_gap": 70.0}, "partly_crystallised": false, "strongest_bragg_peak_of_the_cations": 0.216, "mean_atom_of_the_channel_faces": {"bonds_to_insulator_anions": 2.625, "bonds_to_insulator_cations": 0.062, "bonds_along_the_face": 0.0, "share_with_under_four_bonds": 0.0}, "largest_force_left_ev_angstrom": 0.239, "quench_ps": 13.8, "structure_from_learned_potential": {"lattice_angstrom": [[12.219, 0.0, 0.0], [0.0, 12.219, 0.0], [0.0, 0.0, 33.668]], "sites_fractional": [["In", 0.038, 0.0219, 0.4399], ["In", 0.2745, 0.2265, 0.4543], ["In", 0.0207, 0.5016, 0.443], ["In", 0.2542, 0.7155, 0.4697], ["In", 0.5285, 0.9927, 0.4406], ["In", 0.7683, 0.2935, 0.4538], ["In", 0.499, 0.5033, 0.4535], ["In", 0.7604, 0.725, 0.4686], ["As", 0.1413, 0.3561, 0.4078], ["As", 0.3889, 0.1161, 0.4028], ["As", 0.1435, 0.861, 0.4085], ["As", 0.3724, 0.6298, 0.411], ["As", 0.6268, 0.3852, 0.4077], ["As", 0.8699, 0.1327, 0.4112], ["As", 0.6509, 0.8506, 0.4081], ["As", 0.8774, 0.6305, 0.4091], ["In", 0.0011, 0.2518, 0.3627], ["In", 0.2489, 0.9956, 0.3619], ["In", 0.0038, 0.7549, 0.3634], ["In", 0.2503, 0.4993, 0.3642], ["In", 0.5042, 0.2534, 0.3617], ["In", 0.7501, 0.9986, 0.363], ["In", 0.5015, 0.7518, 0.3638], ["In", 0.7569, 0.5086, 0.3623], ["As", 0.125, 0.125, 0.3176], ["As", 0.375, 0.375, 0.3176], ["As", 0.125, 0.625, 0.3176], ["As", 0.375, 0.875, 0.3176], ["As", 0.625, 0.125, 0.3176], ["As", 0.875, 0.375, 0.3176], ["As", 0.625, 0.625, 0.3176], ["As", 0.875, 0.875, 0.3176], ["In", 0.0, 0.0, 0.2722], ["In", 0.25, 0.25, 0.2722], ["In", 0.0, 0.5, 0.2722], ["In", 0.25, 0.75, 0.2722], ["In", 0.5, 0.0, 0.2722], ["In", 0.75, 0.25, 0.2722], ["In", 0.5, 0.5, 0.2722], ["In", 0.75, 0.75, 0.2722], ["As", 0.125, 0.375, 0.2268], ["As", 0.375, 0.125, 0.2268], ["As", 0.125, 0.875, 0.2268], ["As", 0.375, 0.625, 0.2268], ["As", 0.625, 0.375, 0.2268], ["As", 0.875, 0.125, 0.2268], ["As", 0.625, 0.875, 0.2268], ["As", 0.875, 0.625, 0.2268], ["In", 0.0, 0.25, 0.1815], ["In", 0.25, 0.0, 0.1815], ["In", 0.0, 0.75, 0.1815], ["In", 0.25, 0.5, 0.1815], ["In", 0.5, 0.25, 0.1815], ["In", 0.75, 0.0, 0.1815], ["In", 0.5, 0.75, 0.1815], ["In", 0.75, 0.5, 0.1815], ["As", 0.125, 0.125, 0.1361], ["As", 0.375, 0.375, 0.1361], ["As", 0.125, 0.625, 0.1361], ["As", 0.375, 0.875, 0.1361], ["As", 0.625, 0.125, 0.1361], ["As", 0.875, 0.375, 0.1361], ["As", 0.625, 0.625, 0.1361], ["As", 0.875, 0.875, 0.1361], ["In", 0.0043, 0.9976, 0.0876], ["In", 0.2479, 0.2503, 0.0916], ["In", 0.0034, 0.4969, 0.0898], ["In", 0.2493, 0.7518, 0.0862], ["In", 0.4971, 0.0006, 0.0912], ["In", 0.7505, 0.2515, 0.0897], ["In", 0.5037, 0.4995, 0.0912], ["In", 0.7424, 0.7602, 0.0907], ["As", 0.1299, 0.3728, 0.0441], ["As", 0.3735, 0.1278, 0.0469], ["As", 0.1332, 0.8879, 0.0342], ["As", 0.3945, 0.6366, 0.044], ["As", 0.6412, 0.3926, 0.0473], ["As", 0.8749, 0.1225, 0.0435], ["As", 0.6168, 0.8823, 0.0442], ["As", 0.8871, 0.6469, 0.0469], ["In", 0.0109, 0.2373, 0.9988], ["In", 0.2632, 0.0299, 0.9883], ["In", 0.9739, 0.786, 0.992], ["In", 0.2997, 0.4734, 0.0079], ["In", 0.5184, 0.2482, 0.0088], ["In", 0.73, 0.0162, 0.9964], ["In", 0.4903, 0.7787, 0.9883], ["In", 0.746, 0.5822, 0.996], ["O", 0.1921, 0.3154, 0.7072], ["O", 0.8795, 0.6854, 0.5112], ["O", 0.9355, 0.6805, 0.5933], ["O", 0.0835, 0.0968, 0.7029], ["O", 0.0412, 0.4792, 0.9148], ["Sn", 0.5958, 0.905, 0.8562], ["O", 0.3863, 0.4609, 0.9024], ["O", 0.7335, 0.9598, 0.8261], ["O", 0.4503, 0.888, 0.8874], ["O", 0.0483, 0.2505, 0.8733], ["O", 0.2419, 0.3024, 0.9171], ["O", 0.2185, 0.6397, 0.8871], ["O", 0.7249, 0.8716, 0.6233], ["Sn", 0.4736, 0.0185, 0.9264], ["Sn", 0.2516, 0.597, 0.8299], ["O", 0.6034, 0.4639, 0.7444], ["O", 0.0918, 0.4771, 0.778], ["O", 0.3051, 0.8938, 0.5694], ["O", 0.0849, 0.7711, 0.7191], ["Sn", 0.238, 0.432, 0.7494], ["O", 0.3285, 0.7101, 0.6379], ["La", 0.7755, 0.7721, 0.5664], ["O", 0.8463, 0.6749, 0.9493], ["O", 0.6847, 0.1383, 0.606], ["Sn", 0.4115, 0.3039, 0.9232], ["La", 0.8285, 0.7874, 0.8155], ["O", 0.9955, 0.1899, 0.5305], ["O", 0.6241, 0.63, 0.6663], ["O", 0.2836, 0.4335, 0.6407], ["Sn", 0.0443, 0.8741, 0.8921], ["Sn", 0.7256, 0.3072, 0.9463], ["Sn", 0.0798, 0.3497, 0.8192], ["O", 0.0897, 0.0332, 0.5966], ["Sn", 0.7941, 0.0168, 0.633], ["O", 0.1296, 0.5933, 0.4761], ["O", 0.3228, 0.8974, 0.7299], ["Sn", 0.3405, 0.7619, 0.8928], ["O", 0.3332, 0.1574, 0.6601], ["O", 0.7438, 0.8683, 0.5053], ["O", 0.6409, 0.7009, 0.9656], ["O", 0.5777, 0.0584, 0.8778], ["Sn", 0.9904, 0.0876, 0.7606], ["O", 0.7539, 0.3693, 0.8093], ["Sn", 0.9215, 0.8094, 0.7147], ["O", 0.6261, 0.5015, 0.8539], ["Sn", 0.4467, 0.8637, 0.5395], ["Sn", 0.9286, 0.5792, 0.6372], ["O", 0.7936, 0.4935, 0.644], ["La", 0.8126, 0.0348, 0.5081], ["O", 0.1762, 0.5797, 0.5902], ["O", 0.9028, 0.6455, 0.8535], ["O", 0.9203, 0.6872, 0.763], ["Sn", 0.4476, 0.8693, 0.7689], ["O", 0.5071, 0.2639, 0.6886], ["La", 0.1534, 0.9889, 0.5263], ["O", 0.4843, 0.5711, 0.5923], ["O", 0.6882, 0.5925, 0.5683], ["O", 0.9827, 0.9705, 0.4958], ["O", 0.6441, 0.9478, 0.9445], ["O", 0.1269, 0.1487, 0.9669], ["O", 0.4165, 0.3697, 0.9794], ["O", 0.0908, 0.265, 0.6128], ["O", 0.142, 0.0457, 0.777], ["La", 0.5561, 0.5502, 0.9157], ["O", 0.5709, 0.7773, 0.5599], ["O", 0.0394, 0.9106, 0.8333], ["O", 0.4568, 0.9247, 0.6494], ["Sn", 0.3508, 0.227, 0.8172], ["O", 0.2246, 0.3062, 0.7924], ["Sn", 0.5273, 0.3163, 0.7459], ["Sn", 0.6449, 0.5306, 0.6212], ["Sn", 0.7906, 0.5116, 0.8383], ["O", 0.8993, 0.3126, 0.9557], ["O", 0.0415, 0.7463, 0.9297], ["Sn", 0.0601, 0.0036, 0.6547], ["La", 0.5252, 0.5852, 0.7947], ["O", 0.8628, 0.3952, 0.7261], ["O", 0.8608, 0.2965, 0.5849], ["O", 0.8448, 0.8905, 0.9737], ["O", 0.4252, 0.6962, 0.9366], ["La", 0.2756, 0.0728, 0.7246], ["O", 0.6626, 0.2196, 0.7612], ["Sn", 0.9775, 0.1586, 0.5886], ["Sn", 0.9341, 0.3546, 0.8978], ["O", 0.4027, 0.1754, 0.7637], ["O", 0.3717, 0.3664, 0.4697], ["O", 0.8636, 0.029, 0.5767], ["Sn", 0.9474, 0.6125, 0.9091], ["Sn", 0.8266, 0.2795, 0.7673], ["La", 0.0006, 0.2931, 0.6879], ["O", 0.8261, 0.4863, 0.8986], ["O", 0.2, 0.916, 0.6611], ["O", 0.1717, 0.7034, 0.7963], ["O", 0.9047, 0.3934, 0.4746], ["O", 0.7341, 0.6161, 0.796], ["O", 0.4794, 0.3428, 0.8031], ["Sn", 0.0715, 0.6356, 0.7567], ["O", 0.9293, 0.9108, 0.6642], ["Sn", 0.9245, 0.3383, 0.5298], ["Sn", 0.5454, 0.6263, 0.5362], ["O", 0.3487, 0.1893, 0.5163], ["Sn", 0.4925, 0.1072, 0.5217], ["O", 0.4677, 0.1676, 0.952], ["O", 0.8745, 0.8748, 0.8888], ["La", 0.5279, 0.1061, 0.6465], ["Sn", 0.1684, 0.1521, 0.9072], ["Sn", 0.1367, 0.4156, 0.5973], ["Sn", 0.2174, 0.4772, 0.911], ["La", 0.6149, 0.2783, 0.8483], ["O", 0.9274, 0.1257, 0.6447], ["La", 0.861, 0.0664, 0.8665], ["O", 0.0439, 0.0372, 0.9001], ["O", 0.2103, 0.5359, 0.9638], ["O", 0.1686, 0.808, 0.5102], ["O", 0.9135, 0.9401, 0.7546], ["O", 0.6114, 0.3762, 0.6086], ["O", 0.3952, 0.6754, 0.8446], ["Sn", 0.7461, 0.8133, 0.9339], ["Sn", 0.3301, 0.5628, 0.6066], ["Sn", 0.4025, 0.3494, 0.5281], ["O", 0.3317, 0.5286, 0.7853], ["Sn", 0.6936, 0.2748, 0.5747], ["O", 0.2955, 0.4169, 0.5648], ["Sn", 0.3413, 0.3127, 0.6765], ["O", 0.2935, 0.0551, 0.9267], ["O", 0.1667, 0.1012, 0.4697], ["O", 0.4127, 0.9276, 0.9722], ["O", 0.6885, 0.0311, 0.6783], ["O", 0.7926, 0.2508, 0.892], ["La", 0.0499, 0.6593, 0.5349], ["O", 0.7658, 0.2664, 0.5173], ["O", 0.3499, 0.9505, 0.8075], ["O", 0.8639, 0.1308, 0.8026], ["O", 0.6781, 0.1864, 0.9813], ["O", 0.6129, 0.0974, 0.4815], ["O", 0.4277, 0.232, 0.8684], ["O", 0.034, 0.459, 0.6436], ["O", 0.4573, 0.7197, 0.7427], ["O", 0.6868, 0.4618, 0.9604], ["O", 0.506, 0.0065, 0.5668], ["O", 0.1819, 0.5656, 0.7183], ["O", 0.6158, 0.6332, 0.4812], ["La", 0.6105, 0.8204, 0.6799], ["O", 0.5026, 0.4765, 0.516], ["O", 0.5614, 0.8174, 0.808], ["O", 0.5817, 0.3349, 0.9136], ["La", 0.2793, 0.7278, 0.709], ["O", 0.6755, 0.7755, 0.8814], ["O", 0.0082, 0.2617, 0.7732], ["La", 0.7195, 0.0257, 0.7505], ["O", 0.385, 0.4058, 0.7233], ["O", 0.3997, 0.7131, 0.5164], ["Sn", 0.198, 0.9687, 0.8266], ["O", 0.2308, 0.1239, 0.8481], ["O", 0.032, 0.4467, 0.5503], ["O", 0.2135, 0.8668, 0.8779], ["O", 0.4255, 0.9643, 0.4925], ["O", 0.8726, 0.1624, 0.7255], ["La", 0.7585, 0.5594, 0.7237], ["O", 0.5504, 0.9531, 0.7348], ["O", 0.1871, 0.4521, 0.8514], ["O", 0.7571, 0.8103, 0.7241], ["O", 0.5377, 0.2535, 0.547], ["O", 0.9044, 0.6602, 0.6862], ["Sn", 0.3216, 0.8728, 0.6263], ["O", 0.9414, 0.4141, 0.8401]]}, "structure_after_r2scan": {"lattice_angstrom": [[12.219, 0.0, 0.0], [0.0, 12.219, 0.0], [0.0, 0.0, 33.668]], "sites_fractional": [["In", 0.0294, 0.0198, 0.4426], ["In", 0.2642, 0.2247, 0.4559], ["In", 0.0145, 0.4996, 0.4444], ["In", 0.2407, 0.7163, 0.4707], ["In", 0.5136, 0.9831, 0.4463], ["In", 0.7643, 0.2964, 0.4539], ["In", 0.4932, 0.5019, 0.4552], ["In", 0.7527, 0.7231, 0.4703], ["As", 0.1368, 0.357, 0.409], ["As", 0.3844, 0.1132, 0.4059], ["As", 0.1381, 0.8611, 0.4099], ["As", 0.3665, 0.6298, 0.413], ["As", 0.6212, 0.3858, 0.4083], ["As", 0.8652, 0.1334, 0.4118], ["As", 0.6428, 0.8504, 0.4107], ["As", 0.8733, 0.6305, 0.4105], ["In", 0.9995, 0.2507, 0.3631], ["In", 0.2469, 0.9934, 0.3628], ["In", 0.0018, 0.753, 0.3639], ["In", 0.2493, 0.4985, 0.3648], ["In", 0.5006, 0.2489, 0.3629], ["In", 0.7456, 0.9957, 0.3642], ["In", 0.4981, 0.7492, 0.3645], ["In", 0.7552, 0.507, 0.3629], ["As", 0.125, 0.125, 0.3176], ["As", 0.375, 0.375, 0.3176], ["As", 0.125, 0.625, 0.3176], ["As", 0.375, 0.875, 0.3176], ["As", 0.625, 0.125, 0.3176], ["As", 0.875, 0.375, 0.3176], ["As", 0.625, 0.625, 0.3176], ["As", 0.875, 0.875, 0.3176], ["In", 0.0, 0.0, 0.2722], ["In", 0.25, 0.25, 0.2722], ["In", 0.0, 0.5, 0.2722], ["In", 0.25, 0.75, 0.2722], ["In", 0.5, 0.0, 0.2722], ["In", 0.75, 0.25, 0.2722], ["In", 0.5, 0.5, 0.2722], ["In", 0.75, 0.75, 0.2722], ["As", 0.125, 0.375, 0.2268], ["As", 0.375, 0.125, 0.2268], ["As", 0.125, 0.875, 0.2268], ["As", 0.375, 0.625, 0.2268], ["As", 0.625, 0.375, 0.2268], ["As", 0.875, 0.125, 0.2268], ["As", 0.625, 0.875, 0.2268], ["As", 0.875, 0.625, 0.2268], ["In", 0.0, 0.25, 0.1815], ["In", 0.25, 0.0, 0.1815], ["In", 0.0, 0.75, 0.1815], ["In", 0.25, 0.5, 0.1815], ["In", 0.5, 0.25, 0.1815], ["In", 0.75, 0.0, 0.1815], ["In", 0.5, 0.75, 0.1815], ["In", 0.75, 0.5, 0.1815], ["As", 0.125, 0.125, 0.1361], ["As", 0.375, 0.375, 0.1361], ["As", 0.125, 0.625, 0.1361], ["As", 0.375, 0.875, 0.1361], ["As", 0.625, 0.125, 0.1361], ["As", 0.875, 0.375, 0.1361], ["As", 0.625, 0.625, 0.1361], ["As", 0.875, 0.875, 0.1361], ["In", 0.0014, 0.9982, 0.0873], ["In", 0.2447, 0.2531, 0.0919], ["In", 0.0025, 0.4971, 0.0906], ["In", 0.2489, 0.7514, 0.0867], ["In", 0.4964, 0.0014, 0.0908], ["In", 0.749, 0.2519, 0.0896], ["In", 0.5016, 0.5012, 0.091], ["In", 0.7418, 0.7606, 0.0899], ["As", 0.1244, 0.3729, 0.044], ["As", 0.3662, 0.1258, 0.0478], ["As", 0.1273, 0.8813, 0.0349], ["As", 0.3906, 0.6367, 0.0433], ["As", 0.6344, 0.3882, 0.0465], ["As", 0.8649, 0.1162, 0.0429], ["As", 0.6108, 0.8791, 0.0425], ["As", 0.8819, 0.6387, 0.0477], ["In", 0.0011, 0.2359, 0.0014], ["In", 0.2493, 0.0275, 0.9915], ["In", 0.9695, 0.7734, 0.9938], ["In", 0.2903, 0.4755, 0.0079], ["In", 0.5043, 0.2469, 0.0082], ["In", 0.7231, 0.0062, 0.993], ["In", 0.4826, 0.7769, 0.9869], ["In", 0.7361, 0.5693, 0.9984], ["O", 0.1594, 0.3158, 0.7069], ["O", 0.8672, 0.6822, 0.5144], ["O", 0.9229, 0.6843, 0.5965], ["O", 0.0655, 0.0897, 0.7056], ["O", 0.0282, 0.4689, 0.9159], ["Sn", 0.5954, 0.906, 0.869], ["O", 0.3717, 0.4582, 0.901], ["O", 0.7287, 0.9615, 0.8379], ["O", 0.4351, 0.8825, 0.889], ["O", 0.0319, 0.2399, 0.8754], ["O", 0.2253, 0.2991, 0.9187], ["O", 0.2067, 0.6343, 0.8872], ["O", 0.7038, 0.8715, 0.6251], ["Sn", 0.4332, 0.0232, 0.9237], ["Sn", 0.2297, 0.5939, 0.8293], ["O", 0.5796, 0.4471, 0.7446], ["O", 0.0707, 0.4803, 0.7806], ["O", 0.2804, 0.8684, 0.5785], ["O", 0.058, 0.7779, 0.7206], ["Sn", 0.2065, 0.4255, 0.7492], ["O", 0.3151, 0.6869, 0.645], ["La", 0.7619, 0.7747, 0.5682], ["O", 0.8405, 0.6577, 0.9518], ["O", 0.6627, 0.1369, 0.6075], ["Sn", 0.3946, 0.3037, 0.9232], ["La", 0.7926, 0.7759, 0.8181], ["O", 0.9788, 0.1915, 0.5329], ["O", 0.5937, 0.625, 0.6697], ["O", 0.2666, 0.4205, 0.6415], ["Sn", 0.0371, 0.8634, 0.8938], ["Sn", 0.7112, 0.2954, 0.9469], ["Sn", 0.0605, 0.348, 0.8192], ["O", 0.0679, 0.0308, 0.5991], ["Sn", 0.7713, 0.0182, 0.6347], ["O", 0.1189, 0.5926, 0.4791], ["O", 0.3204, 0.84, 0.7315], ["Sn", 0.3308, 0.7528, 0.8913], ["O", 0.3056, 0.1403, 0.6661], ["O", 0.7367, 0.8678, 0.5071], ["O", 0.6342, 0.6916, 0.9676], ["O", 0.5453, 0.0631, 0.8805], ["Sn", 0.9739, 0.0849, 0.7605], ["O", 0.7316, 0.357, 0.8127], ["Sn", 0.8979, 0.8104, 0.7173], ["O", 0.6114, 0.4906, 0.8586], ["Sn", 0.419, 0.8582, 0.546], ["Sn", 0.9077, 0.5822, 0.6397], ["O", 0.772, 0.4971, 0.6467], ["La", 0.8004, 0.0351, 0.5088], ["O", 0.1591, 0.5749, 0.5939], ["O", 0.8834, 0.6342, 0.8543], ["O", 0.8984, 0.6866, 0.7656], ["Sn", 0.4434, 0.8469, 0.7752], ["O", 0.48, 0.2554, 0.6881], ["La", 0.1425, 0.9879, 0.5295], ["O", 0.468, 0.5729, 0.5942], ["O", 0.6719, 0.5979, 0.5714], ["O", 0.9727, 0.9713, 0.499], ["O", 0.6557, 0.934, 0.9335], ["O", 0.118, 0.1486, 0.9697], ["O", 0.4096, 0.3752, 0.9788], ["O", 0.0705, 0.2627, 0.6155], ["O", 0.126, 0.0391, 0.7775], ["La", 0.5457, 0.5411, 0.9201], ["O", 0.5548, 0.7821, 0.5611], ["O", 0.025, 0.9163, 0.8368], ["O", 0.4305, 0.9152, 0.6545], ["Sn", 0.3287, 0.2178, 0.8165], ["O", 0.2049, 0.3044, 0.7937], ["Sn", 0.5034, 0.3003, 0.7455], ["Sn", 0.6241, 0.5318, 0.6228], ["Sn", 0.7741, 0.499, 0.8407], ["O", 0.8858, 0.3027, 0.9574], ["O", 0.0335, 0.7337, 0.9306], ["Sn", 0.0383, 0.0009, 0.6571], ["La", 0.5091, 0.5444, 0.8009], ["O", 0.836, 0.3901, 0.7291], ["O", 0.842, 0.2945, 0.5871], ["O", 0.8376, 0.8745, 0.9769], ["O", 0.4152, 0.6914, 0.936], ["La", 0.2638, 0.0244, 0.7262], ["O", 0.6392, 0.2085, 0.7637], ["Sn", 0.9578, 0.1562, 0.5903], ["Sn", 0.9189, 0.3446, 0.8998], ["O", 0.376, 0.1677, 0.7624], ["O", 0.3655, 0.3647, 0.4707], ["O", 0.8419, 0.0292, 0.5784], ["Sn", 0.936, 0.6025, 0.909], ["Sn", 0.8049, 0.2713, 0.7695], ["La", 0.9717, 0.2913, 0.6887], ["O", 0.813, 0.4762, 0.9004], ["O", 0.18, 0.9206, 0.6656], ["O", 0.1479, 0.7037, 0.7991], ["O", 0.8986, 0.3925, 0.4764], ["O", 0.7118, 0.5983, 0.7979], ["O", 0.4597, 0.3323, 0.8036], ["Sn", 0.0531, 0.6448, 0.7561], ["O", 0.9044, 0.9124, 0.6664], ["Sn", 0.9069, 0.3385, 0.532], ["Sn", 0.5311, 0.6292, 0.5375], ["O", 0.3323, 0.1908, 0.5191], ["Sn", 0.4706, 0.1027, 0.5263], ["O", 0.435, 0.1666, 0.9535], ["O", 0.8699, 0.8552, 0.8914], ["La", 0.4985, 0.0961, 0.6447], ["Sn", 0.1501, 0.1483, 0.9092], ["Sn", 0.1144, 0.4139, 0.6012], ["Sn", 0.2029, 0.473, 0.9113], ["La", 0.5963, 0.2554, 0.8502], ["O", 0.9052, 0.125, 0.6466], ["La", 0.8633, 0.0583, 0.8679], ["O", 0.034, 0.0241, 0.9072], ["O", 0.1986, 0.5351, 0.9636], ["O", 0.1571, 0.8085, 0.5127], ["O", 0.8913, 0.9411, 0.757], ["O", 0.5964, 0.3777, 0.6094], ["O", 0.3758, 0.676, 0.8402], ["Sn", 0.7482, 0.7953, 0.9341], ["Sn", 0.3145, 0.5493, 0.6063], ["Sn", 0.3922, 0.35, 0.5288], ["O", 0.3063, 0.5302, 0.7821], ["Sn", 0.676, 0.2737, 0.5761], ["O", 0.2842, 0.4175, 0.5652], ["Sn", 0.3108, 0.2967, 0.6795], ["O", 0.2679, 0.0423, 0.9274], ["O", 0.1563, 0.1003, 0.4728], ["O", 0.4091, 0.9318, 0.9731], ["O", 0.6625, 0.0284, 0.6798], ["O", 0.7787, 0.2392, 0.8936], ["La", 0.038, 0.6583, 0.5372], ["O", 0.7489, 0.273, 0.5184], ["O", 0.3293, 0.9432, 0.803], ["O", 0.8468, 0.1279, 0.8037], ["O", 0.6607, 0.1729, 0.9804], ["O", 0.5948, 0.0848, 0.4888], ["O", 0.4035, 0.2285, 0.8684], ["O", 0.0092, 0.4589, 0.6461], ["O", 0.4817, 0.6943, 0.7539], ["O", 0.677, 0.4496, 0.9617], ["O", 0.4643, 0.009, 0.5738], ["O", 0.157, 0.5636, 0.7184], ["O", 0.6054, 0.6349, 0.4835], ["La", 0.5934, 0.8197, 0.6814], ["O", 0.4948, 0.4761, 0.5184], ["O", 0.5636, 0.8406, 0.8149], ["O", 0.5661, 0.3216, 0.9148], ["La", 0.321, 0.6603, 0.7174], ["O", 0.6671, 0.7556, 0.8828], ["O", 0.9895, 0.2588, 0.7741], ["La", 0.698, 0.018, 0.7518], ["O", 0.3559, 0.3975, 0.7241], ["O", 0.3825, 0.7086, 0.5202], ["Sn", 0.1825, 0.9615, 0.8268], ["O", 0.2153, 0.115, 0.8495], ["O", 0.0137, 0.4453, 0.5538], ["O", 0.2031, 0.8579, 0.8773], ["O", 0.4039, 0.9586, 0.4984], ["O", 0.851, 0.1587, 0.7267], ["La", 0.7318, 0.5531, 0.7252], ["O", 0.5269, 0.9413, 0.7375], ["O", 0.1698, 0.4483, 0.8518], ["O", 0.7341, 0.8151, 0.7281], ["O", 0.5213, 0.2498, 0.5499], ["O", 0.8736, 0.6628, 0.6881], ["Sn", 0.2958, 0.8483, 0.6357], ["O", 0.9224, 0.4024, 0.842]]}, "definitions": "The barrier for holes is the channel's valence edge less the insulator's, and that for electrons is the insulator's conduction edge less the channel's. By our own rule, the glass's valence edge passes over one filled level for every 20 anions, which in oxides usually puts it 0.2 to 0.7 eV under the highest, and with nitrogen can put it further. Its conduction edge passes over up to as many empty levels that are spread over fewer than ten atoms.", "run_times": ["r²SCAN and HSE06 on the channel's crystal in our DFT code (8 atoms): 52 s on 16 vCPUs (AMD EPYC).", "melt, quench and vibrations of the glass with PET-MAD, 6 runs (114 atoms): 973 to 2,774 s each on 4 vCPUs (AMD EPYC, Intel Xeon).", "r²SCAN relaxation of the glass in our DFT code, 6 runs (114 atoms): 178 to 932 s each on 16 vCPUs (AMD EPYC, Intel Xeon).", "levels of the glass in our DFT code, once with HSE06 and twice with dielectric-dependent PBE0, 6 runs (114 atoms): 423 to 770 s each on 16 vCPUs (AMD EPYC, Intel Xeon).", "melt and quench of the insulator on the channel with PET-MAD, 10 runs (254 atoms): 618 to 1,556 s each on 16 vCPUs (AMD EPYC, Intel Xeon).", "r²SCAN relaxation of the stack in our DFT code, 10 runs (254 atoms): 526 to 1,559 s each on 16 vCPUs (AMD EPYC, Intel Xeon)."]}